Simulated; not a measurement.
{"formula": "KMgF3", "space_group": "Pm-3m", "property": "the optical frequencies, with the atoms that move in each", "method": {"name": "lattice dynamics at Γ, starting from the crystal as relaxed in vdW-DF-cx", "program": "VASP 6.6.1", "run_in": "vdW-DF-cx", "as_run": ["VASP calculated the vibrations at Γ from displacements in vdW-DF-cx, for the relaxed crystal."], "in_general": "The harmonic frequencies at the zone centre of the primitive cell are calculated in the ground state's own method and magnetic order, for a metal or an insulator. They leave out the longitudinal shift, anharmonicity and the rest of the zone, so they can't show that a crystal is stable. Against 15 or more crystals' measurements, r²SCAN's and HSE06's highest frequency was typically 2 or 3% off, more if soft. Our DFT code gives the force constants, or VASP the forces on displaced atoms, from which our own scripts take them. The scripts impose the crystal's symmetry and the acoustic sum rule, and find the modes."}, "notes": ["VASP calculated the vibrations at Γ from displacements in vdW-DF-cx, for the relaxed crystal."], "values": {"lowest_optical_vibration_at_Γ_in_cm⁻¹": 147, "highest_vibration_at_Γ_without_the_longitudinal_shift_in_cm⁻¹": 454}, "structure": {"cell": {"a": 4.014}, "sites": [["K", "1a", 0, 0, 0], ["Mg", "1b", 0.5, 0.5, 0.5], ["F", "3c", 0, 0.5, 0.5]], "relaxed_in": "vdW-DF-cx", "starting_structure": "a measured one from the Crystallography Open Database"}, "notes_on_the_results": {"notes": ["Optical vibrations at Γ in cm⁻¹, each with the element that has the largest share of its kinetic energy: 147 (×3, 67% K), 185 (×3, 100% F), 282 (×3, 55% F), 454 (×3, 70% F). In a polar crystal these are the transverse frequencies.", "Each element's frequency in cm⁻¹, if one of its atoms moved in every primitive cell, all in step, with the other atoms held, as a root mean square over sites and directions: K 123, Mg 313 and F 276. The root mean square of all the frequencies at Γ, with the three acoustic ones as zero, is 261 cm⁻¹."]}, "run_times": {"this_calculation": ["VASP, vdW-DF-cx forces in one displaced cell for Γ phonons, 8 runs (5 atoms, 128 k-points): 21 to 50 s each on 16 vCPUs, summing to 4.2 min."]}}